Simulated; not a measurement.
{"formula": "Sr2BiCrO6", "space_group": "C2/m", "property": "relaxed structure and formation energy", "method": {"name": "r²SCAN+U (U = 1 eV on Cr)", "program": "dft", "known_error": "On oxides and halides with a U in our tests, it missed measured formation enthalpies by 0.03 eV per atom and volumes by 1% on average. Its competing phases and elements may have used any of our builds. Put on one zero, their energies agreed within 0.13 meV per atom in nine of ten, but about one magnetic run in fifty ended in another state."}, "notes": ["A learned potential took the relaxation's first steps, and DFT finished it. No distortion of lower symmetry was looked for, except any that an order of spins or orbitals brings, so the crystal may be unstable against one.", "The values with spin–orbit coupling rest on a further run, with no atom moved and the spins started along c. All the others leave it out. In our tests on four compounds of Pb, formation energies lay 0.12 eV per atom below measured enthalpies on average without the coupling, and 0.03 below with it.", "The hull is built from a list of measured and predicted phases of these elements, in the same method. Most of those were relaxed by a learned potential and then loosely by DFT, which in a few left the potential's cell as it was.", "The energies of the metals with a U, and of O₂, F₂ and Cl₂, each have a shift that is fitted to measured formation enthalpies.", "A label such as O1 counts that element's sites, in the structure's order.", "The formation energy is relative to fcc Sr (ferromagnetic in r²SCAN, unlike the real metal; the moments lower that metal by about 8 meV per Sr atom), rhombohedral Bi, Cr's fitted energy and O₂'s fitted energy.", "In our tests on oxides, the gap in r²SCAN with a U missed measured ones by 0.5 eV on average, and was about as often too wide as too narrow.", "r²SCAN+U can choose the wrong magnetic order, or give one to a crystal that really has none."], "structure": {"cell": {"a": 9.822, "b": 5.672, "c": 5.75, "beta": 125.5}, "sites": [["Sr", "4i", 0.2484, 0, 0.741], ["Bi", "2a", 0, 0, 0], ["Cr", "2d", 0, 0.5, 0.5], ["O", "4i", 0.2561, 0, 0.1807], ["O", "8j", 0.0419, 0.2553, 0.298]], "relaxed_in": "r²SCAN+U (U = 1 eV on Cr)", "before_relaxation": {"source": "a calculated one from the Alexandria database", "space_group": "C2/m", "cell": {"a": 9.974, "b": 5.763, "c": 5.84, "beta": 125.37}, "sites": [["Sr", "4i", 0.2479, 0, 0.7375], ["Bi", "2a", 0, 0, 0], ["Cr", "2d", 0, 0.5, 0.5], ["O", "4i", 0.2568, 0, 0.1734], ["O", "8j", 0.0476, 0.2557, 0.3042]]}}, "values": {"formation_energy_eV_per_atom": -2.33, "energy_above_hull_meV_per_atom": 83, "band_gap_eV": 0.84, "gap_is_direct": false, "least_direct_gap_eV": 0.99, "density_g_per_cm3": 6.78, "volume_Å3_per_atom": 13.04, "magnetic_order": "ferromagnetic", "kind_of_order_is_decided_in_this_method": true, "net_moment_μB_per_formula_unit": 3.0, "formation_energy_with_spin_orbit_eV_per_atom": -2.283, "band_gap_with_spin_orbit_eV": 0.87, "dimensions_of_bonding": 3, "is_polar": false, "nearest_neighbours_Å": {"Cr–O": 2.0, "Bi–O": 2.09, "Sr–O": 2.49}, "neighbours": {"Sr": "11 O at 2.49 to 3.13 Å [1 more O at 3.27 Å]", "Bi": "6 O at 2.09 Å [BiO₆ octahedron]", "Cr": "6 O at 2.00 Å [CrO₆ octahedron]", "O1": "1 Cr at 2.00 Å, 1 Bi at 2.09 Å (Cr–O–Bi 156°) and 3 Sr (1 at 2.49 and 2 at 2.88 Å)", "O2": "1 Cr at 2.00 Å, 1 Bi at 2.09 Å (Cr–O–Bi 161°) and 4 Sr (2 at 2.59 to 2.60 and 2 at 3.09 to 3.13 Å)"}, "shortest_distances_of_other_pairs_Å": {"Sr–Cr": 3.46, "Sr–Bi": 3.47, "Sr–Sr": 3.97, "Bi–Cr": 4.0}, "lowest_mixture_of_other_formulas": [{"formula": "Sr3Cr2O8", "space_group": "C2", "share_of_atoms": 0.65, "formation_energy_eV_per_atom": -2.668, "structure_is_from": "the Materials Project"}, {"formula": "SrBi2O4", "space_group": "C2/m", "share_of_atoms": 0.35, "formation_energy_eV_per_atom": -1.939, "structure_is_from": "the Materials Project"}], "energy_above_that_mixture_meV_per_atom": 83}, "notes_on_the_results": {"notes": ["Through its 11 O, Sr shares faces with 4 Sr, 3 Bi and 3 Cr, edges with 2 Sr, 1 Bi and 1 Cr, and corners with 10 Sr. Through its 6 O, Bi shares faces with 6 Sr, edges with 2 Sr, and corners with 6 Cr. Through its 6 O, Cr shares faces with 6 Sr, edges with 2 Sr, and corners with 6 Bi.", "Another structure of this formula, one from the Materials Project in space group Fm-3m, lies 38 meV per atom above the crystal.", "Occupations of the d shells' natural orbitals, out of 1 for each spin, with U = 1 eV on Cr: Cr, majority 0.98, 0.97, 0.96, 0.30 × 2 and minority 0.23 × 2, 0.10 × 3.", "The band gap runs from the top of the valence bands at the zone-boundary point k = (1, 0, 0) in the majority spin to the bottom of the conduction bands at the zone-boundary point k = (1, 0, 0) in the other. The least direct gap within one spin lies at the zone-boundary point k = (0.5, 0.5, −0.5). Here k is in the reciprocal axes of the conventional cell."]}, "run_times": {"relaxation_and_ground_state": ["The learned potential PET-OMat, first guess at the structure, which DFT may not use (10 atoms): 10 s on 4 vCPUs (AMD EPYC).", "r²SCAN+U single point, 11 runs: from 8 s (10 atoms, 48 k-points, light settings) to 13 s (20 atoms, 24 k-points, spin-polarised, light settings) on 4 vCPUs (AMD EPYC), summing to 1.8 min.", "r²SCAN+U single point, 5 runs (spin-polarised): from 11 s (40 atoms, 12 k-points, light settings) to 41 s (40 atoms, 96 k-points) on 16 vCPUs (AMD EPYC), summing to 1.8 min.", "r²SCAN+U relaxation (10 atoms, 5×5×5 k-mesh, spin-polarised, 5 steps): 15 s on 16 vCPUs (AMD EPYC).", "r²SCAN+U single point with band energies, 3 runs (10 atoms, 384 k-points, spin-polarised): from 16 s (bands at 38 k-points) to 26 s (bands at 290 k-points) on 16 vCPUs (AMD EPYC), summing to 58 s.", "r²SCAN+U single point with band energies (10 atoms, 105 k-points, bands at 13 k-points, spin-polarised): 15 s on 4 vCPUs (AMD EPYC).", "r²SCAN+U+SOC single point with band energies (10 atoms, 105 k-points, bands at 13 k-points): 20 s on 16 vCPUs (AMD EPYC).", "Together these used 62 vCPU-minutes."]}}